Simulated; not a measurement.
{"material": "amorphous SiO₂/largely crystalline HfO₂ with an oxide layer of 50% Ba and 50% Tl, at 10.9×10¹⁴ cations/cm²", "family": "thinner and thicker dipole layers between amorphous silica and largely crystalline hafnia", "design": {"dopant": "Tl", "codopant": "Ba", "share": 50, "cations": 12}, "added_cations_1e14_per_cm2": {"Ba": 5.44, "Tl": 5.44}, "method": "Learned potentials made this structure. NEP89 quenched the two films, and PET-MAD relaxed them, and then, with every mass set to 25 u, melted the middle of the stack at 5000 K, held it at 3200 K for 4.5 ps, cooled it to 1400 K in 9 ps and then to 100 K, and relaxed it. r²SCAN at 500 eV (PAW, Γ point, dipole correction) then relaxed it for up to 12 steps, towards 0.12 eV/Å. Atoms tagged 0 stayed where the potentials put them, and those tagged 2 moved as one body. The undoped stacks' and crystalline oxides' values were calculated beforehand in the DFT code, with the same PAW files. A threshold shift is the vacuum step of a blank, which is the same stack with a layer of HfO₂, less this stack's. The blank's layer has as many cations as this one. What HSE06 adds to the blank is taken from a blank with eight. No cell was tested for whether bonds still join the silica to the hafnia.", "check_against_measurements": "At this dose the method failed its check. With La, Al and Y, mean shifts from the blank were 0.37 V off, where predicting no shift gives 0.29, though the three came out in the measured order. From the stack with no layer, which wasn't the check's zero, they were 0.20 V off. The measured values were interpolated or scaled from other doses, and the other elements and quantities are unchecked at this one. No measured shift was compared for Ba. No measured shift was compared for Tl.", "limits": "There is no silicon channel, gate metal or fixed charge, and the layer was put at the interface by hand. The potentials have no explicit long-range electrostatics. PET-MAD's energies favour large dipoles more than r²SCAN's do, so it probably exaggerates differences between layers. The slab's free faces can set its gap. The melt's height is fixed by an assumed volume for each oxide, which the added thickness mostly repeats.", "note": "This is one small glass. Its step scatters from glass to glass by 0.6 to 1.2 V, depending on the layer, so only the mean of many is a prediction. A state's shares are as the DFT code divides it among the atoms, and another division would give other shares.", "zero_of_the_shifts": "The blank only adds HfO₂ to HfO₂, which should shift nothing, yet its vacuum step lies 0.41 ± 0.05 V from that of the stack with no layer, for an unknown cause. So the zero of these shifts is unsure by about that much, and those from the blank were mostly more negative than the measured ones.", "threshold_shift_of_all_cells_V": {"mean": -1.543, "standard_error": 0.081, "cells": 124, "mean_from_the_stack_with_no_layer": -1.138}, "r2SCAN": {"vacuum_step_hafnia_less_silica_eV": -0.558, "slab_gap_eV": 2.522, "highest_filled_state_shares": {"Si": 0.01, "O": 0.54, "Hf": 0.01, "Ba": 0.02, "Tl": 0.41}, "lowest_empty_state_shares": {"Si": 0.0, "O": 0.31, "Hf": 0.04, "Ba": 0.08, "Tl": 0.56}, "threshold_shift_V": -1.587, "largest_force_left_eV_per_angstrom": 0.112, "dopants": {"Ba": {"effective_coordination_number": 5.29, "oxygen_bond_angstrom": 2.688, "share_of_its_oxygens_on_Si": 0.64, "share_of_its_oxygens_on_Hf": 0.32}, "Tl": {"effective_coordination_number": 2.65, "oxygen_bond_angstrom": 2.453, "share_of_its_oxygens_on_Si": 0.43, "share_of_its_oxygens_on_Hf": 0.5}}, "Si_O_Si_bridges": 45, "oxygens_on_one_Si": 7, "O_O_bonds": 0}, "structure_from_the_learned_potentials": {"cell_angstrom": [10.5, 10.5, 31.0], "elements": "Si O O Si O O Si O O O O O O O O O O O Si Si O Si O O O O Si Si O O Si O O Si Si O Si O Si Si O O O O Si Si O O O O O O O Si Si O O O Si Si Si O O Si O O O Si O O O Si O Hf Hf O Hf O O O Hf O O Hf O O O O O O Hf Hf Hf O O O O Hf O Hf Hf O O Hf Hf O O Hf O Hf Hf O Hf O Hf O Hf O O O O O Hf O O Hf O O O Hf O O O O O O O O O O O Hf O Hf Ba O Tl O O Ba Tl O Ba O Ba Tl Ba Tl O Tl O Tl O Ba O", "tags": "110110010111001001101111011001000100010100000111100100100011011010001010111222122112212221121211222211121221122221121111221122121121211221221112111111111111111111111", "positions_angstrom": [[4.012, 9.306, 11.552], [3.372, 6.501, 10.022], [6.627, 9.704, 5.51], [0.248, 0.871, 11.293], [6.86, 6.301, 12.402], [6.718, 4.893, 7.703], [4.509, 2.993, 8.417], [5.881, 2.936, 9.276], [7.6, 8.615, 7.801], [2.63, 1.467, 14.813], [5.256, 8.308, 11.839], [7.103, 9.879, 10.271], [5.556, 5.339, 5.366], [1.045, 4.351, 6.027], [4.044, 9.769, 9.982], [8.348, 3.036, 8.367], [1.243, 9.675, 5.64], [7.525, 4.65, 10.328], [0.022, 5.211, 11.922], [0.204, 8.68, 6.417], [3.89, 10.444, 12.632], [7.644, 10.272, 11.806], [8.483, 3.99, 18.299], [1.002, 7.493, 10.013], [4.457, 6.346, 7.486], [9.266, 0.075, 11.871], [2.189, 7.034, 10.979], [7.862, 9.688, 6.586], [9.864, 2.401, 6.33], [0.401, 4.363, 10.593], [4.021, 10.445, 8.526], [7.293, 3.114, 5.918], [2.915, 6.08, 5.393], [0.604, 2.905, 9.945], [3.371, 5.82, 8.548], [4.822, 3.277, 6.837], [7.117, 3.914, 8.947], [0.812, 10.032, 10.484], [1.555, 5.878, 6.282], [6.354, 7.814, 12.929], [3.652, 4.265, 8.966], [3.831, 10.454, 5.406], [1.917, 5.953, 7.864], [3.85, 1.557, 8.616], [6.113, 4.17, 6.365], [1.183, 0.792, 14.478], [7.167, 7.17, 9.945], [9.302, 6.248, 11.452], [6.857, 0.898, 12.56], [1.891, 1.73, 6.259], [5.171, 9.845, 7.544], [9.823, 1.967, 10.41], [8.015, 0.734, 7.075], [0.844, 2.901, 6.763], [7.73, 6.102, 11.026], [9.223, 9.119, 5.908], [2.683, 10.059, 7.691], [0.941, 3.118, 8.377], [0.24, 8.828, 9.588], [7.695, 8.614, 9.432], [2.395, 0.167, 6.204], [10.09, 4.554, 13.287], [7.666, 8.799, 12.661], [8.362, 2.306, 6.896], [0.775, 0.924, 12.865], [4.749, 7.971, 5.487], [0.517, 7.113, 6.025], [4.431, 6.442, 5.872], [9.216, 8.596, 9.959], [0.293, 8.938, 8.024], [1.408, 6.138, 12.107], [5.069, 9.499, 5.945], [2.599, 5.676, 19.895], [6.389, 2.013, 21.42], [9.0, 0.334, 20.505], [3.735, 9.146, 23.814], [4.853, 7.398, 24.103], [6.218, 0.395, 25.576], [2.455, 7.408, 21.724], [3.734, 5.651, 23.815], [4.85, 0.396, 24.1], [5.378, 7.4, 21.876], [2.528, 9.055, 19.835], [7.516, 9.14, 25.204], [3.735, 2.149, 23.813], [10.366, 7.429, 21.869], [8.986, 5.644, 23.815], [6.262, 2.141, 23.617], [8.66, 0.39, 25.626], [7.623, 0.387, 21.973], [9.296, 7.431, 19.914], [2.268, 9.145, 25.208], [1.256, 5.662, 21.492], [3.411, 3.898, 25.627], [5.849, 7.771, 14.429], [2.425, 2.26, 19.766], [8.66, 3.889, 25.625], [4.85, 3.899, 24.101], [8.665, 7.392, 25.632], [7.513, 2.14, 25.202], [3.673, 0.394, 19.858], [10.126, 2.141, 20.083], [3.482, 0.416, 17.909], [2.265, 2.147, 25.203], [3.821, 7.445, 20.113], [0.969, 3.897, 25.577], [8.987, 9.14, 23.814], [1.27, 9.146, 21.482], [7.545, 3.712, 21.358], [10.104, 7.392, 24.106], [10.1, 3.892, 24.102], [1.016, 9.135, 23.624], [7.515, 5.641, 25.204], [10.363, 0.38, 22.016], [6.295, 9.283, 21.528], [3.417, 7.399, 25.634], [1.192, 2.191, 21.457], [8.932, 7.445, 17.982], [10.374, 9.303, 19.917], [5.056, 0.388, 21.922], [6.264, 9.138, 23.62], [6.223, 7.392, 25.577], [3.761, 3.871, 20.106], [10.358, 3.971, 21.95], [6.219, 3.895, 25.575], [2.265, 5.647, 25.207], [2.322, 0.432, 21.507], [1.012, 2.14, 23.619], [5.074, 3.834, 21.918], [9.125, 4.027, 20.129], [6.263, 5.642, 23.619], [7.972, 6.083, 20.578], [1.013, 5.641, 23.621], [10.448, 5.634, 19.862], [3.801, 7.327, 18.07], [3.411, 0.398, 25.626], [8.985, 2.14, 23.811], [4.992, 2.123, 19.928], [0.974, 7.392, 25.582], [0.969, 0.397, 25.576], [7.866, 8.954, 20.271], [6.362, 5.465, 21.534], [2.362, 3.902, 21.676], [10.101, 0.391, 24.102], [3.986, 9.696, 15.109], [2.712, 8.3, 11.82], [1.278, 9.045, 17.596], [1.328, 9.674, 14.762], [0.024, 1.505, 15.352], [8.933, 5.324, 16.265], [3.662, 2.275, 12.411], [7.538, 1.461, 19.704], [6.413, 2.548, 17.625], [7.181, 3.776, 15.401], [10.455, 8.521, 12.996], [2.197, 5.759, 17.523], [8.639, 2.411, 13.67], [5.569, 5.938, 17.585], [1.63, 1.927, 10.744], [5.342, 4.796, 14.397], [5.143, 5.613, 19.976], [7.134, 8.939, 17.688], [3.94, 4.023, 18.032], [1.927, 2.302, 17.191], [5.07, 9.216, 19.927]]}, "structure_after_r2SCAN": {"cell_angstrom": [10.5, 10.5, 31.0], "elements": "Si O O Si O O Si O O O O O O O O O O O Si Si O Si O O O O Si Si O O Si O O Si Si O Si O Si Si O O O O Si Si O O O O O O O Si Si O O O Si Si Si O O Si O O O Si O O O Si O Hf Hf O Hf O O O Hf O O Hf O O O O O O Hf Hf Hf O O O O Hf O Hf Hf O O Hf Hf O O Hf O Hf Hf O Hf O Hf O Hf O O O O O Hf O O Hf O O O Hf O O O O O O O O O O O Hf O Hf Ba O Tl O O Ba Tl O Ba O Ba Tl Ba Tl O Tl O Tl O Ba O", "tags": "110110010111001001101111011001000100010100000111100100100011011010001010111222122112212221121211222211121221122221121111221122121121211221221112111111111111111111111", "positions_angstrom": [[4.052, 9.324, 11.563], [3.383, 6.512, 10.018], [6.627, 9.704, 5.51], [0.229, 0.925, 11.19], [6.951, 6.372, 12.416], [6.718, 4.893, 7.703], [4.509, 2.993, 8.417], [5.881, 2.939, 9.273], [7.6, 8.615, 7.801], [2.602, 1.693, 14.509], [5.267, 8.282, 11.845], [7.077, 9.89, 10.186], [5.556, 5.339, 5.366], [1.045, 4.351, 6.027], [4.073, 9.773, 9.981], [8.348, 3.036, 8.367], [1.243, 9.675, 5.64], [7.522, 4.656, 10.333], [0.082, 5.258, 11.915], [0.204, 8.68, 6.417], [3.98, 10.462, 12.638], [7.63, 10.342, 11.692], [8.187, 4.574, 17.699], [1.021, 7.517, 10.023], [4.457, 6.346, 7.486], [9.234, 0.14, 11.708], [2.22, 7.074, 10.984], [7.862, 9.688, 6.586], [9.864, 2.401, 6.33], [0.547, 4.432, 10.599], [4.021, 10.445, 8.526], [7.293, 3.114, 5.918], [2.915, 6.08, 5.393], [0.661, 2.967, 9.951], [3.371, 5.82, 8.548], [4.822, 3.277, 6.837], [7.117, 3.914, 8.947], [0.792, 10.068, 10.418], [1.555, 5.878, 6.282], [6.422, 7.896, 12.91], [3.652, 4.265, 8.966], [3.831, 10.454, 5.406], [1.917, 5.953, 7.864], [3.85, 1.557, 8.616], [6.113, 4.17, 6.365], [1.236, 0.866, 14.294], [7.168, 7.161, 9.933], [9.341, 6.246, 11.405], [6.836, 0.993, 12.398], [1.891, 1.73, 6.259], [5.171, 9.845, 7.544], [9.832, 2.113, 10.416], [8.015, 0.734, 7.075], [0.844, 2.901, 6.763], [7.763, 6.112, 11.013], [9.223, 9.119, 5.908], [2.683, 10.059, 7.691], [0.941, 3.118, 8.377], [0.231, 8.825, 9.58], [7.693, 8.602, 9.419], [2.395, 0.167, 6.204], [10.129, 4.594, 13.272], [7.69, 8.9, 12.581], [8.362, 2.306, 6.896], [0.681, 0.958, 12.758], [4.749, 7.971, 5.487], [0.517, 7.113, 6.025], [4.431, 6.442, 5.872], [9.211, 8.574, 9.955], [0.293, 8.938, 8.024], [1.435, 6.212, 12.136], [5.069, 9.499, 5.945], [2.328, 6.326, 19.262], [6.159, 2.655, 20.842], [8.74, 0.957, 19.925], [3.494, 9.782, 23.209], [4.612, 8.034, 23.498], [5.977, 1.031, 24.97], [2.203, 8.047, 21.101], [3.493, 6.287, 23.209], [4.61, 1.033, 23.495], [5.127, 8.036, 21.277], [2.289, 9.726, 19.225], [7.275, 9.776, 24.598], [3.494, 2.785, 23.207], [10.109, 8.044, 21.261], [8.745, 6.28, 23.209], [6.021, 2.777, 23.011], [8.419, 1.027, 25.02], [7.381, 1.011, 21.4], [9.052, 8.036, 19.357], [2.027, 9.781, 24.602], [1.002, 6.295, 20.879], [3.17, 4.534, 25.021], [6.043, 7.883, 14.445], [2.178, 2.864, 19.186], [8.419, 4.525, 25.019], [4.609, 4.535, 23.495], [8.424, 8.028, 25.026], [7.272, 2.776, 24.596], [3.485, 1.026, 19.339], [9.857, 2.769, 19.482], [3.561, 1.128, 17.378], [2.024, 2.783, 24.597], [3.572, 8.089, 19.484], [0.728, 4.533, 24.971], [8.746, 9.776, 23.209], [1.038, 9.794, 20.879], [7.286, 4.352, 20.746], [9.863, 8.028, 23.501], [9.859, 4.528, 23.496], [0.775, 9.772, 23.018], [7.274, 6.277, 24.598], [10.117, 1.031, 21.416], [6.059, 9.9, 20.917], [3.176, 8.035, 25.028], [0.926, 2.821, 20.851], [8.829, 8.059, 17.366], [10.11, 9.931, 19.36], [4.808, 1.011, 21.298], [6.023, 9.774, 23.014], [5.982, 8.028, 24.972], [3.505, 4.516, 19.527], [10.102, 4.6, 21.344], [5.978, 4.531, 24.97], [2.024, 6.283, 24.601], [2.077, 1.069, 20.954], [0.771, 2.777, 23.013], [4.826, 4.485, 21.339], [8.861, 4.652, 19.51], [6.022, 6.278, 23.013], [7.695, 6.712, 19.939], [0.772, 6.277, 23.016], [10.19, 6.247, 19.253], [3.607, 7.98, 17.423], [3.17, 1.034, 25.02], [8.744, 2.776, 23.206], [4.742, 2.8, 19.398], [0.733, 8.028, 24.976], [0.728, 1.033, 24.971], [7.625, 9.562, 19.671], [6.099, 6.102, 20.935], [2.106, 4.545, 21.07], [9.86, 1.027, 23.496], [3.984, 9.89, 15.292], [2.729, 8.357, 11.797], [0.738, 9.625, 17.059], [1.488, 9.763, 14.533], [0.046, 1.421, 15.248], [8.486, 5.823, 15.617], [3.858, 2.236, 12.253], [7.258, 2.059, 19.131], [6.019, 2.974, 17.087], [6.964, 3.959, 14.84], [10.482, 8.635, 12.917], [1.919, 6.413, 16.894], [8.616, 2.455, 13.533], [5.345, 6.465, 16.992], [1.65, 1.92, 10.68], [5.108, 4.937, 13.954], [4.864, 6.249, 19.401], [7.226, 9.576, 16.925], [3.696, 4.614, 17.457], [1.819, 2.91, 16.631], [4.834, 9.825, 19.333]]}, "run_times": ["melt and quench of 2 cells with the learned potential PET-MAD, 64 runs (165 atoms): 3,746 to 5,618 s each on 4 vCPUs (AMD EPYC).", "r²SCAN relaxation, 124 runs (165 atoms): 135 to 843 s each on 16 vCPUs (AMD EPYC, Intel Xeon).", "HSE06 single point, 4 runs (165 atoms): 507 to 550 s each on 16 vCPUs (AMD EPYC)."]}